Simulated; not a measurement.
{"formula": "La3Ni2Pt2Ge4", "space_group": "Immm", "property": "pair of antisites", "of": {"defect": "Ni and Pt on each other's sites", "charge": 0}, "method": {"name": "r²SCAN supercell, relaxed in a fixed cell", "program": "dft", "known_error": "It wasn't checked against measurement; in our tests larger cells changed it by up to 0.52 eV, and may change it by more where the two atoms aren't neighbours or leave their sites."}, "notes": ["Two nearby atoms of unlike elements, from among Ge, La, Ni and Pt, were exchanged in a supercell of 55 atoms that repeats every 9.5 Å, and all atoms were relaxed in the fixed cell.", "An element's sites are numbered in the order in which the structure lists them.", "The values leave out spin–orbit coupling."], "values": {"energy_to_exchange_two_nearby_atoms_eV": 0.35}, "structure": {"cell": {"a": 4.203, "b": 4.325, "c": 24.58}, "sites": [["La", "2a", 0, 0, 0], ["La", "4j", 0.5, 0, 0.3479], ["Ni", "4i", 0, 0, 0.2493], ["Pt", "4j", 0.5, 0, 0.1009], ["Ge", "4i", 0, 0, 0.4489], ["Ge", "4j", 0.5, 0, 0.2042]], "relaxed_in": "r²SCAN", "starting_structure": "a calculated one from the Open Quantum Materials Database"}, "ground_state": {"method": "r²SCAN", "program": "dft", "energy_above_hull_meV_per_atom": 9, "magnetic_order": "none"}, "notes_on_the_results": {"notes": ["The cheapest pair that stays exchanged is Ni–Pt (4.27 Å), whose exchange takes 0.35 eV.", "The mean distance to the atoms that were nearest to each site goes from 2.41 to 2.55 Å with Pt on Ni's site (4 Ge) and from 2.50 to 2.34 Å with Ni on Pt's site (3 Ge).", "The swap is set against the supercell relaxed without it, which lies 0.02 eV under the undistorted crystal. A learned potential (PET-OMat) gave DFT its first guesses, and found no other low minimum by pushing the atoms around this pair, leaving aside any in which it goes back. Also relaxed: Ni–Pt (4.21 Å), 0.01 eV higher; Ge1–Pt (2.48 Å), 0.21 eV higher; Ge2–Pt (2.54 Å), 0.58 eV higher; La2–Ni (5.30 Å), 3.74 eV higher; La2–Ni (5.38 Å) from its first guess, 4.14 eV higher; La2–Ni (5.38 Å) from a pushed guess, 4.31 eV higher; La1–Pt (5.41 Å) from its first guess, 4.70 eV higher; La1–Pt (5.41 Å) from a pushed guess, 4.73 eV higher. Part of that comparison is only on the relaxation's coarser k-points. La2–Ni (3.21 Å), La1–Pt (3.25 Å), La2–Ni (3.22 Å), La2–Pt (3.27 Å), Ge1–La1 (3.27 Å), another La2–Pt (3.27 Å) and another Ge1–La1 (3.27 Å) don't count, since on relaxing one of the two atoms goes back to its own site. Further pairs were relaxed only with that potential, which puts Ge2–Ni (2.38 Å), Ge2–Ni (2.45 Å), Ge1–Ni (4.91 Å) and 10 more higher, though it can misrank them."]}, "run_times": {"this_property": ["The learned potential PET-OMat, relaxations of a supercell with an antisite pair, 2 runs (55 atoms): 65 s (18 defect positions) and 1.7 min (9 defect positions) on 16 vCPUs (AMD EPYC).", "r²SCAN relaxation in a fixed cell, 18 runs (55 atoms, 18 k-points): from 1.8 min (6 steps) to 12 min (26 steps) on 16 vCPUs, summing to 84 min.", "r²SCAN single point, 38 runs: from 1.9 min (55 atoms, 18 k-points, spin-polarised) to 8.5 min (55 atoms, 144 k-points) on 16 vCPUs, summing to 2.4 h.", "r²SCAN single point (11 atoms, 90 k-points): 46 s on 4 vCPUs (Intel Xeon).", "Together these used 61 vCPU-hours.", "Its runs, timed or not, include those on the perfect crystal."]}}